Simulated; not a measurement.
{"subject": "Diffusion of one Pt adatom on Ag(111) under 3% of biaxial compression", "series": ["Adatoms on Ag(111) under 3% of biaxial compression, in which the adatom changes", "Pt adatoms on Ag(111), under strain, in which the biaxial strain changes"], "substrate": "The cell has Ag₆₄ and one adatom, in 11.19 × 11.19 Å at 60°, and is 22.6 Å high. It was cut from the fcc crystal (a = 4.077 Å in r²SCAN+rVV10), with close-packed rows along x, and its lowest 32 atoms are held. The clean slab was relaxed in each semilocal method, also from one random shake, which found nothing lower by over 0.02 eV. No other reconstruction was tried, whatever the real face does.", "method": {"r²SCAN+rVV10": "Plane-wave PAW in the DFT code, with a cutoff of 570 eV (the middle of a smooth one), 3 × 3 k-points centred on Γ, Gaussian smearing of 0.15 eV extrapolated to zero, and a dipole correction. Sites and saddles were run without spin, unless a test of each found a lower magnetic state. Each site and saddle is converged to 0.03 eV/Å on DFT's own forces, and each saddle's DFT curvature along its path is negative or nearly zero, unless a doubt says otherwise. Forces had an SCF tolerance of 1e-6 eV an atom, which is looser than the default. Each energy had the default, and the program's search for lower electronic states.", "PBEsol": "Converged in the same way at its own lattice constant (-0.6%), with a cutoff of 420 eV. Its points began at r²SCAN+rVV10's, and it had no search of its own for other sites or paths.", "RPBE": "Converged in the same way at its own lattice constant (+3.3%), with a cutoff of 420 eV. Its points began at r²SCAN+rVV10's, and it had no search of its own for other sites or paths.", "search": "The learned potential PET-MAD-S v1.6.0 and then PET-OMAD-S v1.0.0, corrected to this case's 16 r²SCAN+rVV10 points, proposed the structures. From 6 unlike places it found 3 sites and traced 4 paths between sites, and 6 exchanges with one surface atom, of which DFT followed the lowest if it came within about 0.6 eV of the hops. Every energy here is DFT's, but which sites a saddle joins, and the stability of each point in other directions, rest on that corrected potential. An exchange that DFT didn't follow can still end far below the adatom's lowest site.", "left_out": "The energies have no zero-point or thermal part, and no spin–orbit coupling. The cell is neutral, and the surface has no defects but those named."}, "known_errors": ["No measurement on a strained, capped, alloyed or partly covered metal was compared. Against 87 measured barriers on flat faces, mostly of metals, r²SCAN+rVV10's median error is 26% (0.08 eV), more often too high than too low, which misses our mark of 20%. Between cases that share an adatom or a substrate and differ by over 0.1 eV, it has the right order in 169 of 186 pairs, with a mean error of 47% of the mean difference. The measurements have errors too, and those of different laboratories sometimes differ severalfold. On the 67 that all three have, the median errors are 25% in r²SCAN+rVV10, 26% in PBEsol and 19% in RPBE.", "Against 26 measured adsorption energies of metal atoms, nearly all on metals, r²SCAN+rVV10's median error is 26% (0.53 eV; always guessing the measured median gives 15%), and it binds too strongly in 21. That misses our mark of 10%.", "A harder search from other starts, begun on another potential, was made for 24 random cases of this sort. It changed none of 31 barriers by over 0.03 eV, and 2 more had a value in only one of the searches. Rearranged structures are only met by chance, and it met one over 0.1 eV below the usual search's lowest in 1 of those cases. In one its lowest site was 1.6 eV (20%) higher.", "In 15 random cases on flat metals, two more layers with a finer k-mesh and more vacuum changed barriers by a mean of 0.01 eV (2% of their mean size) and at most 0.03 eV, and adsorption energies by a mean of 0.04 eV (1% or less of their mean size) and at most 0.14 eV. In 1 case the larger cell gave no barrier. In one more the two cells' lowest sites were unlike structures, 2.8 eV apart.", "In 11 random cases on flat metals, a wider cell changed barriers by a mean of 0.01 eV (3% of their mean size) and at most 0.07 eV, and adsorption energies by a mean of 0.04 eV (1% of their mean size) and at most 0.11 eV. In one more the two cells' lowest sites were unlike structures, 1.1 eV apart."], "meanings": "An adsorption energy is from the clean slab and the free atom, and is negative where the atom binds. A barrier for hopping is the highest saddle on the lowest route that was found from the adatom's lowest site to a copy of it, less that site's energy. A structure counts as rearranged, and not as a site, if an atom of the slab has left its place, or if the adatom lies over 2 Å below where it would touch the slab from above (by covalent radii).", "energies_eV": {"barrier for hopping, in the easiest direction": {"r²SCAN+rVV10": 0.05, "PBEsol": 0.04, "RPBE": 0.047}, "adsorption energy": {"r²SCAN+rVV10": -3.968, "PBEsol": -4.153, "RPBE": -3.131}}, "agreement_between_methods": ["The barrier for hopping spans 0.010 eV among these 3 methods, or 22% of their mean size.", "The adsorption energy spans 1.022 eV among these 3 methods, or 27% of their mean size.", "They agree on the sign of each energy that more than one of them gives."], "rates_per_second": {"about": "At 25, 100, 250 and 400 °C, for crossing one copy of that saddle from the site that its barrier counts from, by transition-state theory with no tunnelling or recrossing. Every method takes r²SCAN+rVV10's prefactors, which treat the adatom alone, on a held slab, as a quantum harmonic oscillator. The prefactors haven't been checked against measurements, and an error of 0.1 eV in a barrier changes a rate 49-fold at 25 °C and 5.6-fold at 400 °C.", "hopping, in the easiest direction": {"prefactor": "1.4e12, 1.4e12, 1.4e12, 1.4e12 (from vibrations of 1.2, 2.4 and 4.0 THz at the site, and 2.1 and 4.0 THz across the saddle)", "note": "The barrier is under 3 kT from 25 °C in r²SCAN+rVV10, PBEsol and RPBE. The motion is then no longer by separate hops, and the rate is only a scale.", "r²SCAN+rVV10": "2.0e11, 2.9e11, 4.5e11, 5.8e11", "PBEsol": "2.9e11, 4.0e11, 5.7e11, 6.9e11", "RPBE": "2.2e11, 3.2e11, 4.8e11, 6.1e11", "fastest_over_slowest": "1.5, 1.4, 1.2, 1.2"}}, "routes_in_r²SCAN+rVV10": {"barrier for hopping, in the easiest direction": "Routes of this height span the whole plane. On the corrected potential one of them has 5 moves, of 0.5, 0.5, 0.5, 0.9 and 0.9 Å, and advances by (-2.8, 0.0) Å."}, "sites_and_saddles_in_r²SCAN+rVV10": {"lowest site": {"place": "a bridge", "nearest_neighbours_A": "2 Ag at 2.57, 1 Ag at 2.82, 1 Ag at 2.88", "height_over_the_clean_slab's_outermost_atom_A": 1.93, "most_displaced_atom_of_the_slab": "Ag, by 0.31 Å", "adatom's_Bader_charge_e": -0.43, "adatom's_Hirshfeld_moment_muB": 0.0, "change_in_the_work_function_eV": 0.11, "atoms_around_the_adatom_A": "Pt 0.00 0.00 0.00; Ag -0.70 1.34 -2.08; Ag 0.81 -1.28 -2.08; Ag -1.97 -1.14 -1.67; Ag 2.06 1.19 -1.63; Ag -3.47 1.24 -1.92; Ag -0.66 -3.63 -1.92"}, "saddle of the hop": {"energy_over_the_lowest_site_eV": 0.05, "place": "0.2 Å from an hcp hollow (above an atom of the second layer)", "nearest_neighbours_A": "2 Ag at 2.59, 1 Ag at 2.65", "height_over_the_clean_slab's_outermost_atom_A": 1.97, "most_displaced_atom_of_the_slab": "Ag, by 0.12 Å", "adatom's_Bader_charge_e": -0.42, "adatom's_Hirshfeld_moment_muB": 0.0, "change_in_the_work_function_eV": 0.12, "adatom's_rough_share_of_the_motion_along_the_path": 0.67, "atoms_around_the_adatom_A": "Pt 0.00 0.00 0.00; Ag 0.19 -1.59 -2.04; Ag -1.28 0.95 -2.05; Ag 1.59 0.91 -1.92; Ag -2.59 -1.50 -1.86; Ag 0.17 3.33 -1.93; Ag 2.97 -1.52 -1.93"}}, "clean_surface": {"work_function_eV": {"r²SCAN+rVV10": 4.52, "PBEsol": 4.64, "RPBE": 4.24}, "top_layer's_d_band_centre_from_the_Fermi_level_eV": {"r²SCAN+rVV10": {"Ag": -4.57}}}, "free_atom": {"moment_muB": {"r²SCAN+rVV10": 2.0, "PBEsol": 2.0, "RPBE": 2.0}, "has_fractional_occupations_in": ["PBEsol"]}, "run_times": ["r²SCAN+rVV10 relaxation of a bulk metal in the DFT code (1 atoms): 8 s on 8 vCPUs (AMD EPYC).", "r²SCAN+rVV10 relaxation of a clean slab (64 atoms): 320 s on 16 vCPUs (AMD EPYC).", "search for sites and paths on the learned potential PET-MAD-S v1.6.0 (65 atoms): 288 s on 8 vCPUs (Intel Xeon).", "r²SCAN+rVV10 single points that steer the search in the DFT code, 4 runs (65 atoms): 16 to 22 s each on one H100.", "search for sites and paths on the learned potential PET-OMAD-S v1.0.0, corrected to the DFT points so far, 3 runs (65 atoms): 75 to 266 s each on 8 vCPUs (AMD EPYC).", "r²SCAN+rVV10 points that settle a minimum, and its search for lower states, in the DFT code, 2 runs (65 atoms): 54 to 71 s each on one H100.", "r²SCAN+rVV10 points that settle a saddle, and its search for lower states, in the DFT code, 2 runs (65 atoms): 52 to 54 s each on one H100.", "r²SCAN+rVV10 single point of a clean slab, with the search for lower states, in the DFT code (64 atoms): 34 s on one H100.", "r²SCAN+rVV10 states of a free atom in the DFT code (1 atoms): 323 s on 8 vCPUs (AMD EPYC).", "r²SCAN+rVV10 single points for the adatom's vibrations in the DFT code, 2 runs (65 atoms): 33 to 35 s each on one H100.", "PBEsol relaxation of a bulk metal in the DFT code (1 atoms): 8 s on 8 vCPUs (AMD EPYC).", "PBEsol relaxation of a clean slab, 2 runs (64 atoms): 29 to 242 s each on 16 vCPUs (AMD EPYC, Intel Xeon).", "PBEsol single point of a clean slab, with the search for lower states, in the DFT code (64 atoms): 573 s on 16 vCPUs (Intel Xeon).", "PBEsol states of a free atom in the DFT code (1 atoms): 16 s on 8 vCPUs (AMD EPYC).", "PBEsol points that settle a minimum, and its search for lower states, in the DFT code, 2 runs (65 atoms): 26 to 49 s each on one H100.", "PBEsol points that settle a saddle, and its search for lower states, in the DFT code, 2 runs (65 atoms): 26 to 28 s each on one H100.", "RPBE relaxation of a bulk metal in the DFT code (1 atoms): 8 s on 8 vCPUs (AMD EPYC).", "RPBE relaxation of a clean slab, 2 runs (64 atoms): 37 to 377 s each on 16 vCPUs (AMD EPYC 9755, Intel Xeon).", "RPBE single point of a clean slab, with the search for lower states, in the DFT code (64 atoms): 329 s on 16 vCPUs (AMD EPYC).", "RPBE states of a free atom in the DFT code (1 atoms): 24 s on 8 vCPUs (AMD EPYC).", "RPBE points that settle a minimum, and its search for lower states, in the DFT code, 2 runs (65 atoms): 31 to 40 s each on one H100.", "RPBE points that settle a saddle, and its search for lower states, in the DFT code, 2 runs (65 atoms): 31 to 46 s each on one H100."]}